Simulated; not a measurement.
{"formula": "Pt5CuSi", "space_group": "P4/mmm", "property": "relaxed structure and formation energy", "method": {"name": "r²SCAN", "program": "our DFT code", "known_error": "On alloys and other crystals with few anions or none in our tests, it missed measured formation enthalpies by 0.05 eV per atom and volumes by 1.5% on average. Its competing phases and elements may have used any of our builds. Put on one zero, their energies agreed within 0.13 meV per atom in nine of ten, but about one magnetic run in fifty ended in another state."}, "notes": ["A learned potential took the relaxation's first steps, and DFT finished it. No distortion of lower symmetry was looked for, except any that an order of spins or orbitals brings, so the crystal may be unstable against one.", "The values with spin–orbit coupling rest on a further run, with no atom moved. All the others leave it out. In our tests on six compounds, our DFT code and VASP differed by 0.01 eV per atom on average in the coupling's effect on the formation energy.", "The hull is built from a list of measured and predicted phases of these elements, in the same method. Most of those were relaxed by a learned potential and then loosely by DFT, which in a few left the potential's cell as it was.", "In our tests the cohesive energies of 22 transition metals missed by 0.4 eV per atom on average, and a compound carries its elements' errors in proportion.", "The states at the Fermi level are averaged over about 0.1 eV.", "A label such as Pt1 counts that element's sites, in the structure's order.", "The formation energy is relative to fcc Pt, fcc Cu and diamond Si.", "Our list of phases has no other structure of this formula, so none was compared."], "structure": {"cell": {"a": 3.875, "c": 6.978}, "sites": [["Pt", "1a", 0, 0, 0], ["Pt", "4i", 0, 0.5, 0.2873], ["Cu", "1c", 0.5, 0.5, 0], ["Si", "1b", 0, 0, 0.5]], "relaxed_in": "r²SCAN", "before_relaxation": {"source": "a calculated one from the Alexandria database", "space_group": "P4/mmm", "cell": {"a": 3.918, "c": 7.016}, "sites": [["Pt", "1a", 0, 0, 0], ["Pt", "4i", 0, 0.5, 0.2872], ["Cu", "1c", 0.5, 0.5, 0], ["Si", "1b", 0, 0, 0.5]]}}, "values": {"formation_energy_eV_per_atom": -0.367, "energy_above_hull_meV_per_atom": 52, "cohesive_energy_eV_per_atom": 5.65, "band_gap_eV": 0.0, "states_at_fermi_level_per_eV_per_atom": 0.73, "unenhanced_sommerfeld_coefficient_mJ_per_K2_per_mol_of_atoms": 1.72, "density_g_per_cm3": 16.91, "volume_Å3_per_atom": 14.97, "magnetic_order": "none", "formation_energy_with_spin_orbit_eV_per_atom": -0.342, "band_gap_with_spin_orbit_eV": 0.0, "states_at_fermi_level_with_spin_orbit_per_eV_per_atom": 0.69, "dimensions_of_bonding": 3, "is_polar": false, "nearest_neighbours_Å": {"Pt–Si": 2.44, "Pt–Cu": 2.74}, "neighbours": {"Pt1": "4 Cu at 2.74 Å and 8 Pt at 2.79 Å [cuboctahedron]", "Pt2": "2 Si at 2.44 Å (105° apart), 7 Pt (4 at 2.74, 2 at 2.79 and 1 at 2.97 Å) and 2 Cu at 2.79 Å", "Cu": "12 Pt (4 at 2.74 and 8 at 2.79 Å) [cuboctahedron]", "Si": "8 Pt at 2.44 Å [cube]"}, "shortest_distances_of_other_pairs_Å": {"Cu–Cu": 3.88, "Si–Si": 3.88}, "lowest_mixture_of_other_formulas": [{"formula": "Pt5Si2", "space_group": "I4/m", "share_of_atoms": 0.5, "formation_energy_eV_per_atom": -0.69, "structure_is_from": "our own calculations"}, {"formula": "Pt3Cu", "space_group": "Cmmm", "share_of_atoms": 0.429, "formation_energy_eV_per_atom": -0.141, "structure_is_from": "Alexandria"}, {"formula": "PtCu", "space_group": "R-3m", "share_of_atoms": 0.071, "formation_energy_eV_per_atom": -0.184, "structure_is_from": "the Materials Project"}], "energy_above_that_mixture_meV_per_atom": 52}, "notes_on_the_results": {"notes": ["No lower state came from starting with parallel or opposed spins."]}, "run_times": {"relaxation_and_ground_state": ["The learned potential PET-MAD, first guess at the structure, which DFT may not use (7 atoms): 14 s on 4 vCPUs (AMD EPYC).", "Our DFT code, r²SCAN single point, 11 runs: from 11 s (7 atoms, 294 k-points, spin-polarised, light settings) to 26 s (14 atoms, 196 k-points, spin-polarised, light settings) on 4 vCPUs (Intel Xeon), summing to 2.8 min.", "Our DFT code, r²SCAN single point (14 atoms, 147 k-points, spin-polarised, light settings): 9 s on 16 vCPUs (AMD EPYC).", "Our DFT code, r²SCAN relaxation (7 atoms, 384 k-points, 6 steps): 28 s on 4 vCPUs (Intel Xeon).", "Our DFT code, r²SCAN relaxation (7 atoms, 810 k-points, 4 steps): 7 s on 16 vCPUs (AMD EPYC).", "Our DFT code, r²SCAN single point with band energies (7 atoms, 392 k-points, bands at 205 k-points): 25 s on 4 vCPUs (Intel Xeon).", "Our DFT code, r²SCAN single point with density of states (7 atoms, 216 k-points, 1,728-point k-mesh for the density of states): 16 s on 4 vCPUs (Intel Xeon).", "Our DFT code, r²SCAN+SOC single point with density of states (7 atoms, 216 k-points, 1,728-point k-mesh for the density of states): 28 s on 16 vCPUs (Intel Xeon).", "Together these used 28 vCPU-minutes."]}}